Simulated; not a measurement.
{"formula": "HfTi7N8", "space_group": "Fm-3m", "property": "a calculation that gave no result", "of": {"calculation": "a search for hops in a learned potential", "settings": {"ion": "N", "by": "interstitial"}}, "method": {"name": "a search for hops in a learned potential, for the crystal as relaxed in r²SCAN", "program": "UPET 0.3.1, and the DFT code"}, "structure": {"cell": {"a": 8.554}, "sites": [["Hf", "4a", 0, 0, 0], ["Ti", "4b", 0.5, 0.5, 0.5], ["Ti", "24d", 0, 0.25, 0.25], ["N", "8c", 0.25, 0.25, 0.25], ["N", "24e", 0.254, 0, 0]], "relaxed_in": "r²SCAN", "starting_structure": "an ordered model of a disordered alloy, made by putting other elements into a structure from the Materials Project or the Crystallography Open Database and relaxing it with the learned potential PET-OMat"}, "ground_state": {"method": "r²SCAN", "program": "dft", "energy_above_hull_meV_per_atom": 19, "magnetic_order": "none"}, "notes_on_the_results": {"notes": ["No barrier is given for interstitial N, since the search in the learned potential failed to reach the saddle of a hop that may decide the barrier, and a second search, in PET-OMat, gave no sound path either. So DFT had no sound path to calculate. The search ran in the learned potential PET-MAD, in a supercell of 64 atoms that repeats every 8.6 Å, with the crystal's lattice held. The interstitial and its saddles were then relaxed again in a cell of 256 atoms (14.8 Å), whose energies are given. The interstitial can rest in several forms. Form A is at (0.25, 0.31, 0.31), with 4 Ti at 1.92 to 2.16 Å and 1 N at 1.35 Å. Form B, which is 0.07 eV higher, is at (0.06, 0.06, 0.26), with 3 Ti at 1.92 to 2.11 Å and 1 N at 1.36 Å. Energies are counted from the interstitial's lowest form. The interstitial's lowest hops are one from form A to form A, of 0.68 Å along ⟨110⟩, with its saddle at 0.22 eV; one from form B to form B, of 0.69 Å along ⟨110⟩, at 0.67 eV; one from form A to form B, of 2.75 Å, at 1.00 eV in the smaller cell. A saddle that is given only for the smaller cell couldn't be followed into the larger. Of 18 candidate hops, 3 were followed to a saddle. As the potential relaxes them, without DFT, the hops that it followed to a saddle cross the crystal in all three directions at 1.00 eV, which is at best an upper limit. That figure doesn't count as a value. As the potential relaxes it, a form of the interstitial has equivalent places 0.7 Å apart, which the search counts as one. No saddle was sought for the step between them, so if the path needs that step, the barrier may be higher. Halfway along, and roughly relaxed by the potential in the smaller cell, 2 hops whose saddles weren't reached lie at 0.08 eV and 0.42 eV. The search broke down there, so that is no result. One of their bands had its highest image at 2.30 eV when given up, which is no result either. The search was then repeated with PET-OMat as the potential. Halfway along, and roughly relaxed by the potential in the smaller cell, 2 hops whose saddles weren't reached lie at 0.11 eV and 0.61 eV. The search broke down there, so that is no result. One of their bands had its highest image at 2.07 eV when given up, which is no result either. Every barrier, place, length and energy here, but the perfect crystal's, comes from structures that the learned potential relaxed and DFT didn't. Fixed settings of the search for hops, unless a run says otherwise: BFGS relaxes the defect's forms to 0.015 eV/Å or for 150 steps, whichever comes first. A band starts with 5 to 9 images between its ends, and has springs of 1 eV/Å² and the improved tangent. FIRE moves it to 0.3 eV/Å or for 25 steps, and then, with its top image climbing and looser limits for the others, to 0.04 eV/Å or for 80 steps. A band that passes a resting place is split there. A top image that hasn't settled is then moved on its own, by BFGS. A hop is given up if its ends relax to other places, if over 0.12 eV/Å is left on its top image, or if an atom jumps over 2.2 Å between images. In a larger cell BFGS relaxes each form and saddle to 0.01 eV/Å or for 110 steps, with a saddle kept from moving along its band. Any band still running 120 minutes into the search is stopped, and so is any relaxation at 180 minutes. Within one search, any second potential only recalculates the energies, with no atom moved, and its figures aren't given here."]}, "run_times": {"this_calculation": ["The learned potential PET-MAD, relaxations and nudged elastic bands for an interstitial's hops (65 atoms, at least 3 paths, minima and saddles relaxed again with 257 atoms): 32 min on 16 vCPUs (AMD EPYC).", "The learned potential PET-OMat, relaxations and nudged elastic bands for an interstitial's hops (65 atoms, at least 3 paths, minima and saddles relaxed again with 257 atoms): 25 min on 16 vCPUs (AMD EPYC).", "Together these used 15 vCPU-hours."]}}